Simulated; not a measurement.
{"formula": "Sr2NBr", "space_group": "P6_3/mmc", "property": "spin–orbit splittings at the band edges", "method": {"name": "r²SCAN with spin–orbit coupling", "program": "dft", "known_error": "In our tests on 11 semiconductors with no atom heavier than tellurium, r²SCAN's split-off energies were typically 5% under the measured ones (in Carrier and Wei, arXiv:cond-mat/0403409), while its gaps are usually too narrow, and its spin splittings have had only one test against measurement (Sakano et al., arXiv:1205.3005)."}, "notes": ["The bands, and so the gap, were made self-consistent with spin–orbit coupling, with no atom moved.", "The crystal has an inversion, which with time reversal keeps every level twofold, so no band's spins are split.", "The remaining notes are on the crystal's structure and ground state.", "The gap in r²SCAN+rVV10 is typically 20 to 30% too narrow, by our tests."], "values": {"r²SCAN_gap_without_the_coupling_eV": 2.37, "r²SCAN_gap_with_the_coupling_eV": 2.36, "valence_top_at": "M", "conduction_bottom_at": "M", "valence_spin_splitting_meV": 0, "valence_spin_splitting_coefficient_α_eV_Å": 0, "conduction_spin_splitting_meV": 0, "conduction_spin_splitting_coefficient_α_eV_Å": 0}, "structure": {"cell": {"a": 3.908, "c": 14.614}, "sites": [["Sr", "4f", "1/3", "2/3", 0.591], ["N", "2a", 0, 0, 0], ["Br", "2c", "1/3", "2/3", 0.25]], "relaxed_in": "r²SCAN+rVV10", "starting_structure": "a calculated one from the Alexandria database"}, "ground_state": {"method": "r²SCAN+rVV10", "program": "dft", "energy_above_hull_meV_per_atom": 0, "magnetic_order": "none"}, "notes_on_the_results": {"notes": ["Without the coupling, neither edge is a threefold level that lies clear of the other bands, so no split-off energy is given."]}, "run_times": {"this_property": ["r²SCAN single point, 2 runs (8 atoms): 4 s (72 k-points) and 5 s (300 k-points) on 4 vCPUs (Intel Xeon).", "r²SCAN single point with band energies, 2 runs (8 atoms, 72 k-points): 5 s (bands at 17 k-points) and 11 s (bands at 56 k-points) on 4 vCPUs (Intel Xeon).", "r²SCAN+SOC single point with band energies (8 atoms, 72 k-points, with a search for the band edges over many further k-points): 9 s on 16 vCPUs (Intel Xeon).", "Together these used 4.1 vCPU-minutes."]}}